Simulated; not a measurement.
{"material": "amorphous Al₀.₈Si₀.₂O₀.₆₄N₀.₆₄ on InGaAs₂", "family": "amorphous insulators on silicon, germanium and other cubic channels", "design": {"channel": "InGaAs2", "host": "Al", "guest": "Si", "share": 0.2, "nitrogen": 0.5}, "what": "band alignment of amorphous Al₀.₈Si₀.₂O₀.₆₄N₀.₆₄ and InGaAs₂(001), as the mean of 10 stacks", "method": "A stack is periodic, with two abrupt interfaces on InGaAs₂(001), and has no native oxide, interlayer or hydrogen. No fixed charge is added. Both of the channel's faces end in Ga and In. The insulator has just enough extra anions to take the electrons of the faces' cut bonds. The channel is an unstrained, ordered cell of eight atoms, and not a random alloy. The insulator was melted and quenched between the faces by the learned potential PET-MAD, with every mass set to 25 u, under restraints that keep the channel whole, its back bonds free of anions, the anions apart and the film unpolarised. Then r²SCAN relaxed it for up to about eight steps at one k-point, with the channel's inner planes held, and lined up the two sides by the potentials at their atoms. The insulator's edges are medians over 6 cells of the glass alone, which PET-MAD quenched and r²SCAN relaxed. They are from PBE0 with 1/ε∞ of exact exchange, in one snapshot of PET-MAD's zero-point and 300 K vibrations. The channel's edges are HSE06's at r²SCAN's lattice, with the valence edge raised as spin–orbit coupling raises r²SCAN's. The code is our DFT code, but for the channel's lattice and spin–orbit shift and the glass's ε∞, which are VASP's. VASP is version 6.6.1, in our patched build r9 for the channel, and our patched build r10 for the permittivity. Stacks and cells of the glass are tested by their structures, with limits of our own, and those that fail are left out of the means. A stack fails if no chain of bonds leads through its insulator, if it holds a molecule of N₂, or if it partly crystallised. A cell of the glass fails for either of the last two reasons, and also counts as partly crystallised if neighbouring cations' bond-order vectors q₆ overlap by over 0.5 on average. One with a bond between two anions is also run in r²SCAN on 2×2×2 k-points, and fails unless it has a gap of at least 0.5 eV there. Any that fail several tests are counted under only one. The method's own check against measurements was made without these tests. PET-MAD gives forces in two ways, as the gradient of its energy and by a quicker direct prediction, which needn't agree with it. The glass alone was quenched with the gradient. The stacks, and the glasses in the method's own check against measurements, were quenched with the direct forces. On average, the middles of the stacks' films are 98% as dense as the glass. The optical permittivity is from r²SCAN in VASP.", "check_against_measurements": {"summary": "This method failed its check, against internal photoemission from one group on 12 channels and photoemission from seven groups on silicon. Between channels, a change in the insulator's conduction edge over the channel's valence edge was 0.68 eV off (root mean square), where 0.5 was allowed and predicting no change gives 0.70. A change of insulator was 0.69 eV off for electrons, against 0.64, and 0.87 for holes, against 0.92. Without silica, both were about twice as far off as predicting no change. Against internal photoemission, the conduction edges of insulators other than silica lay 0.5 eV too low on silicon, on average, and 0.5 eV too high on germanium. Barriers for holes were 0.7 eV too high on average, and Al₂O₃'s and HfO₂'s on silicon 0.9 to 2.3 eV too high. Nine of the alloy channels weren't compared, SiGe among them. The channel's gap, which the barrier for electrons subtracts, is unchecked, as are the density, the permittivity and the bonds.", "properties": {}}, "caveats": ["The potential feels no long-range field, and it sets where the ions near the interface end up, and so the interface's dipole. Melting eight pairs again in r²SCAN moved their mean barriers by up to 0.7 eV, and the standard errors leave that out.", "A stack has a gap if r²SCAN gives it over 0.3 eV at its one k-point. The others are averaged in, and the mean is unsound if they are the majority.", "By our own rule, a cell is partly crystallised if its cations' strongest Bragg peak is over half a perfect crystal's. Glassy ones have 0.15 to 0.4 of it, and some lie between.", "The hybrid's gaps of these glasses can miss those of real films by about 2 eV either way. Silica's is 9.9 eV against a measured 8.9 (Afanas'ev and Stesmans, 2000)."], "against_photoemission": "This very pair wasn't compared. In the check's Al₂O₃ on InGaAs₂, the insulator's conduction edge over the channel's valence edge is 0.27 eV below one group's measured value, and the barrier for holes is 1.33 eV above what follows from that group's gap of the insulator. Nitrogen moves the valence edge, and this design may miss by another amount.", "percent_of_stacks_with_a_gap": 70.0, "channel_gap_ev": 0.52, "values": {"electron_barrier_ev": 2.712, "hole_barrier_ev": 1.963, "insulator_gap_ev": 5.195, "density_g_cm3": 2.888, "optical_permittivity": 3.336}, "standard_errors_of_sampling": {"electron_barrier_ev": 0.196, "hole_barrier_ev": 0.157, "insulator_gap_ev": 0.16, "density_g_cm3": 0.032, "optical_permittivity": 0.029}, "standard_deviation_between_stacks_ev": 0.469, "with_the_glass_edges_from": {"r2scan": {"electron_barrier_ev": 2.198, "hole_barrier_ev": 0.693}, "hse06": {"electron_barrier_ev": 2.381, "hole_barrier_ev": 1.375}, "dielectric_dependent_pbe0_at_rest": {"electron_barrier_ev": 2.886, "hole_barrier_ev": 2.06}}, "tests_of_the_structures": {"stacks": {"calculated": 10, "passed": 10}, "cells_of_the_glass": {"calculated": 6, "passed": 6}}, "definitions": "The barrier for holes is the channel's valence edge less the insulator's, and that for electrons is the insulator's conduction edge less the channel's. By our own rule, the glass's valence edge passes over one filled level for every 20 anions, which in oxides usually puts it 0.2 to 0.7 eV under the highest, and with nitrogen can put it further. Its conduction edge passes over up to as many empty levels that are spread over fewer than ten atoms.", "run_times": ["r²SCAN and HSE06 on the channel's crystal in our DFT code (8 atoms): 279 s on 16 vCPUs (AMD EPYC).", "melt and quench of the insulator on the channel with PET-MAD, 10 runs (280 atoms): 693 to 2,501 s each on 16 vCPUs (AMD EPYC, Intel Xeon).", "r²SCAN relaxation of the stack in our DFT code, 10 runs (280 atoms): 294 to 865 s each on 16 vCPUs (AMD EPYC, Intel Xeon).", "melt, quench and vibrations of the glass with PET-MAD, on its energy's gradient, 6 runs (137 atoms): 5,158 to 5,510 s each on 4 vCPUs (AMD EPYC).", "r²SCAN relaxation of the glass in our DFT code, 6 runs (137 atoms): 93 to 279 s each on 16 vCPUs (AMD EPYC, Intel Xeon).", "levels of the glass in our DFT code, once with HSE06 and twice with dielectric-dependent PBE0, 6 runs (137 atoms): 135 to 282 s each on 16 vCPUs (AMD EPYC, Intel Xeon)."]}